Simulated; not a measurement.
{"formula": "Al2CrO5", "space_group": "C2/c", "property": "magnetic ground state among collinear orders", "method": {"name": "r²SCAN+U (U = 1 eV on Cr)", "program": "dft", "known_error": "On oxides and halides with a U in our tests, it told rightly whether a magnet has a net moment or is an antiferromagnet in 158 of 184, missed measured ordered moments by 0.3 μB on average, and gave an order to 10 of 11 that really have none. Its competing phases and elements may have used one too. Put on one zero, their energies agreed within 0.13 meV per atom in nine of ten, but about one magnetic run in fifty ended in another state."}, "notes": ["The moments are spins alone, and a site's is that within a sphere whose radius is about 0.4 of its atom's shortest bond.", "A label such as O1 counts that element's sites, in the structure's order."], "caution": "Some of these results are doubtful; see the notes after them.", "structure": {"cell": {"a": 9.45, "b": 4.896, "c": 6.751, "beta": 111.66}, "sites": [["Al", "8f", 0.1286, 0.4882, 0.2156], ["Cr", "4a", 0, 0, 0], ["O", "4e", 0, 0.8012, 0.25], ["O", "8f", 0.0843, 0.3472, 0.4467], ["O", "8f", 0.1882, 0.1505, 0.1543]], "relaxed_in": "r²SCAN+U (U = 1 eV on Cr)", "starting_structure": "a calculated one from the Alexandria database"}, "values": {"magnetic_order": "ferromagnetic", "kind_of_order_is_decided_in_this_method": false, "net_moment_μB_per_formula_unit": 2.0, "magnetisation_T": 0.32, "site_moments_μB": {"Cr": 1.76, "O1": -0.04, "O3": -0.07}, "list_of_orders": [{"order": "parallel spins", "energy_meV_per_magnetic_atom": 0}, {"order": "spins opposed in none of the Cr–Cr pairs at 3.38 Å, all at 4.90 Å, half at 5.29 Å and half at 5.32 Å", "energy_meV_per_magnetic_atom": 0.3}, {"order": "spins opposed in none of the Cr–Cr pairs at 3.38 Å, none at 4.90 Å, all at 5.29 Å and all at 5.32 Å", "energy_meV_per_magnetic_atom": 2.2}, {"order": "spins opposed in half of the Cr–Cr pairs at 3.38 Å, all at 4.90 Å, half at 5.29 Å and half at 5.32 Å", "energy_meV_per_magnetic_atom": 5.1}, {"order": "spins opposed in all of the Cr–Cr pairs at 3.38 Å, all at 4.90 Å, half at 5.29 Å and half at 5.32 Å", "energy_meV_per_magnetic_atom": 9.7}]}, "ground_state": {"method": "r²SCAN+U", "program": "dft", "energy_above_hull_meV_per_atom": 50}, "notes_on_the_results": {"notes": ["By their coarse meshes of k-points, the list's energies can be several meV off.", "The magnetic order is undecided, since the lowest states are too close to rank with confidence. One of them has opposed spins and no net moment, and the values are for another.", "This is the lowest state found from ten collinear starts. The list's distances and energies, per Cr, are from rougher runs with fewer k-points, on the structure relaxed from parallel spins. With the full k-points, and relaxed only where that promised a gain, the best other state lies 0.3 meV per Cr higher. The gap depends on the order: in r²SCAN+U and on the same k-points, another state, with opposed spins and no net moment, has a gap that is 0.25 eV wider. The list leaves out further states, from +6.6 up.", "The electrons with a U may settle in several states, and this is the lowest that a search found in this cell.", "In our tests on oxides of tetravalent or pentavalent Cr, so narrow a gap in r²SCAN with a U was typically a quarter of HSE06's. So it may be several times too narrow, though the only one that we could set against measurement was too wide."]}}